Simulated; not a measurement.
{"formula": "K4Pu3HfTe8", "space_group": "R-3m", "property": "relaxed structure and formation energy", "method": {"name": "r²SCAN+rVV10", "program": "dft", "known_error": "On compounds of Pa to Cm in our tests, with or without rVV10, it missed over 50 measured formation enthalpies by 0.07 to 0.08 eV per atom and 147 volumes by 2.2% on average."}, "notes": ["A learned potential took the relaxation's first steps, and DFT finished it. No distortion of lower symmetry was looked for, except any that an order of spins or orbitals brings, so the crystal may be unstable against one.", "The values with spin–orbit coupling rest on a further run, with no atom moved and the spins started along c. All the others leave it out. With Pa to Cm we haven't tested the coupling's effect on the formation energy against measurement, and it can differ much between functionals and between programs.", "The hull is built from a list of measured and predicted phases of these elements, in the same method. Most of those were relaxed by a learned potential and then loosely by DFT, which in a few left the potential's cell as it was.", "In our tests the cohesive energies of 22 transition metals missed by 0.4 eV per atom on average, and a compound carries its elements' errors in proportion.", "In our tests the cohesive energies of Th to Cm missed by up to 1 eV per atom.", "The density takes Pu's mass number as 244.", "The states at the Fermi level are averaged over about 0.1 eV.", "A label such as K1 counts that element's sites, in the structure's order.", "Our list of phases has no other structure of this formula, so none was compared.", "A partly filled 5f shell has several states in r²SCAN, and a calculation can end in one that is up to 0.1 eV per atom above the lowest, with another gap and another ranking of the magnetic orders. In our tests, r²SCAN's volumes for metals with moments on plutonium ran from 6% too small to 10% too large.", "The moments on plutonium are the spins alone, without the orbital moment, which opposes the spin and is usually as large or larger. The real moments on plutonium, and their order, may be quite different, and in many such metals they vanish. With five 5f electrons plutonium's real moment is about 1 μB at most, and with six it is zero, so a larger spin here doesn't mean a larger real moment.", "Plutonium has no stable isotope, so this crystal is radioactive.", "r²SCAN+rVV10 can give a metal moments that are too large, or that the real one lacks, and can choose the wrong order."], "caution": "Some of these results are doubtful; see the notes after them.", "values": {"formation_energy_eV_per_atom": -1.363, "energy_above_hull_meV_per_atom": 2, "cohesive_energy_eV_per_atom": 3.96, "band_gap_eV": 0.0, "states_at_fermi_level_per_eV_per_atom": 0.53, "unenhanced_sommerfeld_coefficient_mJ_per_K2_per_mol_of_atoms": 1.25, "density_g_per_cm3": 6.12, "volume_Å3_per_atom": 35.43, "magnetic_order": "ferromagnetic", "kind_of_order_is_decided_in_this_method": false, "net_moment_μB_per_formula_unit": 16.0, "formation_energy_with_spin_orbit_eV_per_atom": -1.331, "band_gap_with_spin_orbit_eV": 0.0, "states_at_fermi_level_with_spin_orbit_per_eV_per_atom": 0.92, "dimensions_of_bonding": 3, "is_polar": false, "nearest_neighbours_Å": {"Hf–Te": 2.94, "Pu–Te": 3.15, "K–Te": 3.44}, "neighbours": {"K1": "6 Te at 3.65 Å [KTe₆ octahedron, angles 83 to 97°]", "K2": "6 Te (2 at 3.44 and 4 at 3.45 Å) [KTe₆ octahedron, angles 75 to 105°]", "Pu": "6 Te (2 at 3.15 and 4 at 3.17 Å) [PuTe₆ octahedron, angles 81 to 99°]", "Hf": "6 Te at 2.94 Å [HfTe₆ octahedron]", "Te1": "3 Pu at 3.15 Å and 3 K at 3.44 Å", "Te2": "1 Hf at 2.94 Å, 2 Pu at 3.17 Å and 3 K (2 at 3.45 and 1 at 3.65 Å)"}, "lowest_mixture_of_other_formulas": [{"formula": "KPuTe2", "space_group": "R-3m", "share_of_atoms": 0.75, "formation_energy_eV_per_atom": -1.457, "structure_is_from": "Alexandria"}, {"formula": "K2HfTe3", "space_group": "C2/m", "share_of_atoms": 0.167, "formation_energy_eV_per_atom": -1.176, "structure_is_from": "OQMD"}, {"formula": "KHf2Te4", "space_group": "C2/m", "share_of_atoms": 0.049, "formation_energy_eV_per_atom": -1.054, "structure_is_by_analogy": true}, {"formula": "Hf3Te2", "space_group": "I4/mmm", "share_of_atoms": 0.035, "formation_energy_eV_per_atom": -0.709, "structure_is_from": "the Materials Project"}], "energy_above_that_mixture_meV_per_atom": 2}, "structure": {"cell": {"a": 9.011, "c": 24.18}, "sites": [["K", "3a", 0, 0, 0], ["K", "9e", 0.5, 0, 0], ["Pu", "9d", 0.5, 0, 0.5], ["Hf", "3b", 0, 0, 0.5], ["Te", "6c", 0, 0, 0.24], ["Te", "18h", 0.1551, 0.8449, 0.5692]], "relaxed_in": "r²SCAN+rVV10", "before_relaxation": {"source": "a calculated one from the Alexandria database", "space_group": "R-3m", "cell": {"a": 8.991, "c": 24.637}, "sites": [["K", "3a", 0, 0, 0], ["K", "9e", 0.5, 0, 0], ["Pu", "9d", 0.5, 0, 0.5], ["Hf", "3b", 0, 0, 0.5], ["Te", "6c", 0, 0, 0.2376], ["Te", "18h", 0.1564, 0.8436, 0.5681]]}}, "notes_on_the_results": {"notes": ["Through its 6 Te, Pu shares edges with 4 Pu and 2 Hf. Through its 6 Te, Hf shares edges with 6 Pu. That count leaves out K.", "The formation energy is relative to bcc K, distorted δ-Pu (not its usual form, antiferromagnetic in r²SCAN+rVV10, unlike the real metal), hcp Hf and trigonal Te.", "The magnetic order is undecided, since the lowest states are too close to rank with confidence.", "Any gap is under 0.05 eV. Its Fermi level lies less than 0.1 eV above a gap of about 0.4 eV, with 1 electron between them for every 16 atoms. DFT can miss strong correlation in the 5f bands of plutonium, so the real states at the Fermi level may be quite different.", "Spin–orbit coupling's change in the states at the Fermi level is so large that it may come from a sharp peak in the density of states, and is then unreliable."]}, "run_times": {"relaxation_and_ground_state": ["The learned potential PET-OMat, first guess at the structure, which DFT may not use (16 atoms): 9 s on 4 vCPUs (Intel Xeon).", "r²SCAN+rVV10 single point (16 atoms, 16 k-points, spin-polarised): 2.8 min on 4 vCPUs (Intel Xeon).", "r²SCAN+rVV10 single point, 6 runs (spin-polarised, light settings): from 60 s (16 atoms, 4×4×4 k-mesh) to 6.8 min (64 atoms, 16 k-points) on 16 vCPUs, summing to 21 min.", "r²SCAN+rVV10 relaxation, 4 runs (spin-polarised): from 4.3 min (16 atoms, 432 k-points, 2 steps) to 21 min (32 atoms, 256 k-points, 2 steps) on 16 vCPUs, summing to 38 min.", "r²SCAN+rVV10 single point with band energies, 2 runs (16 atoms, 8×8×8 k-mesh, spin-polarised): 5.8 min (bands at 61 k-points) and 6.4 min (bands at 7 k-points) on 16 vCPUs (Intel Xeon).", "r²SCAN+rVV10 single point with density of states (16 atoms, 50 k-points, 400-point k-mesh for the density of states, spin-polarised): 2.4 min on 16 vCPUs (Intel Xeon).", "r²SCAN+rVV10+SOC single point with density of states (16 atoms, 50 k-points, 400-point k-mesh for the density of states): 12 min on 16 vCPUs (Intel Xeon).", "Together these used 23 vCPU-hours."]}}